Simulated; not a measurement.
{"formula": "Pt6AgIn8", "space_group": "R-3", "property": "electric field gradients and quadrupole couplings", "method": {"name": "r²SCAN", "program": "dft", "known_error": "These runs use's own PAW data, which differ from the ground state's."}, "notes": ["The gradients are for atoms at rest. Vzz is the tensor's principal value of largest size. A coupling is the size of eQVzz/h, for the isotope's tabulated quadrupole moment Q (Stone, IAEA, INDC(NDS)-0833, 2021). A site's number counts its element's sites in the structure's order.", "Spin–orbit coupling is left out, which can move the gradients at and beside Pt and In. In our tests it moved some heavy elements' by next to nothing, and Bi's in Bi₂Se₃ by over half.", "At Ag, In1 and In2, a coarser mesh of k-points may change the gradient by up to a quarter, or by 0.04 × 10²¹ V/m² where it is small.", "We haven't compared a gradient at Pt with measurement, so the known error doesn't cover it."], "caution": "Some of these results are doubtful; see the notes after them.", "values": {"sites": {"Pt": {"Vzz_1e21_V_per_m2": 5.92, "asymmetry": 0.7, "Vzz_axis": "at right angles to c"}, "Ag": {"Vzz_1e21_V_per_m2": 7.87, "asymmetry": 0.0}, "In1": {"Vzz_1e21_V_per_m2": 19.9, "asymmetry": 0.0, "isotope": "115In", "quadrupole_coupling_size_MHz": 372, "highest_NQR_line_MHz": 62.0}, "In2": {"Vzz_1e21_V_per_m2": -12.0, "asymmetry": 0.41, "isotope": "115In", "quadrupole_coupling_size_MHz": 225, "highest_NQR_line_MHz": 36.9}}}, "structure": {"cell": {"a": 7.898, "c": 16.644}, "sites": [["Pt", "18f", 0.0017, 0.3441, 0.9439], ["Ag", "3a", 0, 0, 0], ["In", "6c", 0, 0, 0.3329], ["In", "18f", 0.0046, 0.3187, 0.1143]], "relaxed_in": "r²SCAN", "starting_structure": "a calculated one from the Alexandria database"}, "ground_state": {"method": "r²SCAN", "program": "dft", "energy_above_hull_meV_per_atom": 26, "magnetic_order": "none"}, "notes_on_the_results": {"notes": ["At Pt, a coarser mesh of k-points changes the gradient by 7%.", "By Löwdin's projections in the DFT code, Pt's d orbitals hold 9.14 electrons, and dxy + dx²−y² − (dxz + dyz)/2 − dz² is +0.02, with z along the axis of Vzz. These counts move charge from anions to cations, so they compare only between sites with like neighbours, and to about 0.03 electron. A positive imbalance makes Vzz more positive, but uneven p orbitals, which aren't counted, often outweigh it.", "The gradient at Pt is what is left of large parts that cancel."]}, "run_times": {"this_property": ["r²SCAN single point with electric field gradients (15 atoms, 640 k-points): 72 s on 4 vCPUs (Intel Xeon).", "r²SCAN single point with electric field gradients on a coarser k-mesh as a check (15 atoms, 324 k-points): 84 s on 4 vCPUs (Intel Xeon).", "r²SCAN single point (15 atoms, 324 k-points): 15 s on 16 vCPUs (AMD EPYC).", "Together these used 14 vCPU-minutes."]}}